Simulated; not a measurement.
{"fragment": "F", "formula": "F", "covered_by": "NH*, 10 in the cell, or 9.8 a nm²", "face": "Ru(0001)", "about": "Part of a network of reactions for the thermal atomic layer deposition of Ru on itself. The slab was cut from the crystal at rev-vdW-DF2's lattice (a = 2.711, c = 4.276 Å), and is 6.4 Å thick, with its lowest 50% of atoms held. In rev-vdW-DF2's tests of this slab with Cl, CO and an adatom, a finer k-mesh than the energies' moved an energy of adsorption by up to 0.01 eV (0.5%), a wider cell (where the site was the same) by 0.01 eV (0.6%), and more held layers by 0.07 eV (3.3%), where the percentages are of those energies' mean size.", "method": "Plane-wave PAW DFT in our DFT code. rev-vdW-DF2 made the structures and vibrations, from starts that learned potentials proposed, and r²SCAN+rVV10, optB88-vdW and RPBE are single points on those structures. optB88-vdW is close kin to rev-vdW-DF2, so their agreement shows little. RPBE has no dispersion, so it binds large fragments too weakly, to the slab and to each other. A star marks what is adsorbed. Energies are electronic, with no zero-point energy unless they say so. PET-MAD ran with D3 dispersion. The slab is Ru64, with its lowest 32 atoms held, in a cell of 1.02 nm² by 22.5 Å, with a dipole correction. Its k-mesh is 2×2 shifted for structures and 3×3 shifted for energies, which are extrapolated from a Gaussian smearing of 0.2 eV. Each energy had a search for lower electronic states. rev-vdW-DF2's also tested for a magnet, and the other methods have spin only where it found one. In a bond or a structure the slab's atoms are marked (s) and the layer's (l), and z is from the slab's highest atom under the layer alone. Atoms count as bonded within 1.22 times the sum of their covalent radii plus 0.1 Å, and hollows of different stacking aren't told apart. Wavenumbers are with the slab held still, so by the reduced mass the stretch of a bond to one of its atoms is too low, by up to about half where that atom is much the lighter. The layer is held still too, so the stretch of a heavy atom's bond to one of its light atoms can be several times too low. The layer's copies are spectators, and whatever the equation names is added to them. Every structure has that same count, which stay whole on the slab but are arranged anew, and its energy is taken against the layer alone, as its own search arranged it, which needn't be the lowest way. What is added can squeeze the spectators into the rest of a small cell, which can cost more than on a wide face at this coverage. Only a metal atom that is added, bare or in a complex, may bond to spectators, and not if one of its ligands is their like. Any other bond to one counts as another species, and so as another step. Whether such a layer would form, or last at a process's temperature, isn't tested here.", "the_layer_alone_in_rev-vdW-DF2": {"copies_by_their_bonds": {"N to 3 Ru": 10}}, "known_errors": ["Against 9 binding energies of H, O and small molecules on Ru, Rh and Ir, derived from measurements, the mean absolute error was 0.33 eV (29% of the mean size) in rev-vdW-DF2, 0.49 (43%) in r²SCAN+rVV10, 0.33 (29%) in optB88-vdW and 0.29 (25%) in RPBE. In rev-vdW-DF2, all of them were too strong. RPBE's error is mostly that of NH₃ and two alkanes, which it binds too weakly or not at all. In rev-vdW-DF2, 7 differences between them of over 0.2 eV (0.61 on average) were 25% off, and 100% had the right sign. So rev-vdW-DF2 missed our pass mark (0.2 eV and 25%, with differences under 50% off and 85% right in sign). Trends between faces are barely tested. No measured case had a halogen, a precursor or a large ligand, or was on Mo or a compound.", "That check is of clean faces. Among spectators only two values were checked, water's binding among O on Ru and CO's barrier to burning among O on Rh (with 0.44 of a layer, against the measured 0.5), and the mean absolute error was 0.18 eV (20% of the mean size) in rev-vdW-DF2, 0.33 (37%) in r²SCAN+rVV10, 0.18 (21%) in optB88-vdW and 0.27 (30%) in RPBE. These are too few for a pass.", "A lower arrangement may exist. A fragment that is no step's reactant has seldom had such a start.", "Of 161 random states and tops on covered faces, a search twice as long from another seed found one lower by over 0.1 eV for 29 (18%), by 1.12 eV at most, and only a higher one for 25. It found one for 1 of the 2 that had none.", "In 14 random cases with no spin in the narrower cells, VASP's r²SCAN+rVV10 gave the saddles' heights over their two ends within 0.008 eV of this program's on average (1.0% of their mean size), and 0.04 eV at worst."], "search": "The learned potential PET-MAD relaxed 56 starts, and then 32 changes to the lowest. Another learned potential relaxed the lowest again. DFT relaxed 5 of the proposed structures.", "reaction": "F(g) → F*", "its_energy_eV": {"covered": {"rev-vdW-DF2": -4.26, "r²SCAN+rVV10": -4.19, "optB88-vdW": -4.26, "RPBE": -3.64, "range": "0.62 eV, 15% of their mean size (0.07 eV without RPBE)", "signs": "agree"}, "clean": {"rev-vdW-DF2": -4.28, "r²SCAN+rVV10": -4.22, "optB88-vdW": -4.25, "RPBE": -3.74}}, "rise_from_the_clean_face_eV": {"rev-vdW-DF2": 0.02, "r²SCAN+rVV10": 0.03, "optB88-vdW": -0.01, "RPBE": 0.09, "range": "0.10 eV, of values near zero (0.04 eV without RPBE)", "signs": "too near zero to tell"}, "in_rev-vdW-DF2": {"bonded": "F to 1 Ru", "bonded_on_the_clean_face": "F to 3 Ru", "bonds_to_the_slab_Å": {"F1–Ru(s)": [2.02]}, "bader_charge_e": -0.68, "work_function_eV": {"the_layer_alone": 2.71, "with_it": 3.09}, "wavenumbers_cm-1": "152 154 394", "to_the_nearest_spectators_Å": ["F1–N(l) 3.01", "F1–N(l) 3.02", "F1–N(l) 3.04"], "structure_Å": "F1 0.00 0.00 1.83; Ru(s) 0.00 0.05 -0.19; N(l) -2.55 -1.44 1.11; N(l) 2.55 -1.44 1.11; N(l) 0.00 2.95 1.09"}, "run_times": ["a search for a fragment's layers with the learned potential PET-MAD (104 atoms): 1,012 s on 16 vCPUs (AMD EPYC).", "anneals by molecular dynamics, and relaxations with a learned potential, and not DFT (84 atoms): 112 s on one shared H100.", "relaxations with a learned potential, and not DFT, 2 runs (84 to 85 atoms): 1 s each on one shared H100.", "rev-vdW-DF2 relaxation of a slab in our DFT code, 10 runs (84 to 85 atoms): 34 to 111 s each on 16 vCPUs (AMD EPYC, Intel Xeon).", "rev-vdW-DF2 single point on a slab in our DFT code, with a search for lower electronic states, 3 runs (84 to 85 atoms): 15 to 275 s each on 16 vCPUs (AMD EPYC).", "a search for a fragment's poses with the learned potential PET-MAD (65 atoms): 40 s on 16 vCPUs (AMD EPYC).", "a search for a fragment's poses among spectators with the learned potential PET-MAD (85 atoms): 145 s on 16 vCPUs (AMD EPYC).", "r²SCAN+rVV10 single point on a slab in our DFT code, with a search for lower electronic states, 2 runs (84 to 85 atoms): 114 to 268 s each on 16 vCPUs (AMD EPYC, Intel Xeon).", "optB88-vdW single point on a slab in our DFT code, with a search for lower electronic states, 2 runs (84 to 85 atoms): 36 to 48 s each on 16 vCPUs (AMD EPYC).", "RPBE single point on a slab in our DFT code, with a search for lower electronic states, 2 runs (84 to 85 atoms): 31 to 48 s each on 16 vCPUs (AMD EPYC).", "rev-vdW-DF2 force constants of an adsorbate by finite differences in our DFT code (85 atoms): 278 s on 16 vCPUs (Intel Xeon)."]}